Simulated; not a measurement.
{"formula": "CuBS2", "space_group": "P2_1", "property": "lattice thermal conductivity", "of": {"temperature_K": 300}, "method": {"name": "the phonons' Boltzmann equation with three-phonon, four-phonon and isotope scattering, and wave-like tunnelling between branches, on forces from r²SCAN", "program": "The DFT code, phono3py 4.13 and FourPhonon 1.3, with our own scripts for the force constants", "known_error": "In our test of r²SCAN near 300 K on 44 crystals that are bonded in three dimensions, it lay typically 13% above single crystals' measured values and 50% above polycrystals', and one in ten was off by a factor of 2."}, "notes": ["The crystal is taken as perfectly ordered, and any mixing of its elements on one kind of site, as in a solid solution, would usually lower the conductivity, and greatly if their masses differ widely.", "The conductivity is a mean over directions, for the perfect lattice as it is at 0 K, whether or not that survives to this temperature.", "The force constants were fitted to the forces in 178 randomly displaced supercells, with Born charges found by perturbation theory with r²SCAN.", "The strongest bonds set the cubic forces' share, which says little of a loosely held atom.", "The carriers' medians are weighted by the heat that each mode carries, and that of the free path needn't be the product of the other two. These medians follow whichever modes still carry the heat, so more scattering can raise them.", "Branches are counted from the lowest at each wavevector.", "The phonons' mesh has 1,485 wavevectors, and a listed mode's share of the heat is that of all its equivalent wavevectors together. The modes nearest Γ also stand for the longer waves that the mesh misses, so their shares, and those of the lowest frequencies, depend on the mesh. The four-phonon rates are sampled at random, so the lifetime and share of a mode that is scattered mostly that way can be far off.", "Tunnelling between branches is in the conductivity, and is left out of the shares of the heat and of the medians.", "The grains' walls are taken to scatter every phonon. The values by axis within one grain have the bulk crystal's tunnelling.", "An element's sites are numbered in the order in which the structure lists them.", "Wavevectors q are in the reciprocal axes of the conventional cell.", "The remaining notes are on the crystal's structure and ground state.", "r²SCAN puts Cu's and Ag's filled d levels too high, so such a compound's gap is typically 0.6 to 1.1 eV too narrow, and can close."], "caution": "Some of these results are doubtful; see the notes after them.", "values": {"conductivity_W_per_m_K": 2.1, "conductivity_by_axis_W_per_m_K": {"a": 2.2, "b": 2.0, "c": 2.1}, "principal_conductivities_W_per_m_K": [2.0, 2.1, 2.2], "isotopically_pure_conductivity_W_per_m_K": 2.1, "conductivity_in_100_nm_grains_W_per_m_K": 1.5, "conductivity_by_axis_within_one_100_nm_grain_W_per_m_K": {"a": 1.3, "b": 1.6, "c": 1.6}, "frequency_below_which_heat_is_carried_in_100_nm_grains_cm-1": {"50%": 59, "90%": 204}, "percent_of_heat_by_the_lowest_three_branches_in_100_nm_grains": 73, "lattice_thermal_diffusivity_mm2_per_s": 1.0, "isochoric_heat_capacity_MJ_per_m3_K": 2.08, "heat_carriers": {"median_free_path_nm": 27, "median_speed_km_per_s": 2.9, "median_lifetime_ps": 7.8, "percent_of_heat_capacity_that_carries_half_the_heat": 0.4}, "frequency_below_which_heat_is_carried_cm-1": {"50%": 46, "90%": 130}, "percent_of_heat_by_frequency_cm-1": {"0 to 50": 56, "50 to 100": 28, "100 to 150": 8, "150 to 200": 1, "200 to 250": 1, "250 to 300": 1, "over 300": 5}, "percent_of_heat_by_branch": {"1": 26, "2": 28, "3": 27, "4": 2, "5": 4, "6": 2, "7 to 24": 10}, "modes_that_carry_the_most_heat": [{"branch": 1, "at": "q = (1/15, 0, 0)", "equivalent_wavevectors": 2, "frequency_cm-1": 15, "speed_km_per_s": 3.7, "lifetime_ps": 130, "percent_of_heat": 7.1}, {"branch": 3, "at": "q = (1/15, 0, 0)", "equivalent_wavevectors": 2, "frequency_cm-1": 29, "speed_km_per_s": 5.1, "lifetime_ps": 48, "percent_of_heat": 4.9}, {"branch": 3, "at": "q = (0, 0, 1/9)", "equivalent_wavevectors": 2, "frequency_cm-1": 36, "speed_km_per_s": 6.3, "lifetime_ps": 20, "percent_of_heat": 2.9}, {"branch": 3, "at": "q = (1/15, 1/11, 0)", "equivalent_wavevectors": 4, "frequency_cm-1": 46, "speed_km_per_s": 4.9, "lifetime_ps": 14, "percent_of_heat": 2.5}, {"branch": 2, "at": "q = (0, 1/11, 0)", "equivalent_wavevectors": 2, "frequency_cm-1": 22, "speed_km_per_s": 3.4, "lifetime_ps": 35, "percent_of_heat": 1.9}, {"branch": 3, "at": "q = (0, 1/11, 0)", "equivalent_wavevectors": 2, "frequency_cm-1": 31, "speed_km_per_s": 4.5, "lifetime_ps": 20, "percent_of_heat": 1.9}, {"branch": 2, "at": "q = (0, 1/11, 1/9)", "equivalent_wavevectors": 4, "frequency_cm-1": 28, "speed_km_per_s": 3.1, "lifetime_ps": 26, "percent_of_heat": 1.9}, {"branch": 3, "at": "q = (0, 1/11, 1/9)", "equivalent_wavevectors": 4, "frequency_cm-1": 44, "speed_km_per_s": 5.0, "lifetime_ps": 9.0, "percent_of_heat": 1.7}], "heat_capacity_weighted_anharmonic_linewidth_percent_of_frequency": 3.2, "cubic_forces_at_classical_thermal_displacements_percent_of_harmonic": 18, "four_phonon_percent_of_heat_carrying_phonons_scattering": 41, "tunnelling_percent_of_conductivity": 6}, "structure": {"cell": {"a": 3.927, "b": 4.74, "c": 6.786, "beta": 91.99}, "sites": [["Cu", "2a", 0.2232, 0, 0.1465], ["B", "2a", 0.0788, 0.1446, 0.63], ["S", "2a", 0.1968, 0.3287, 0.3977], ["S", "2a", 0.2686, 0.2554, 0.8613]], "relaxed_in": "r²SCAN", "starting_structure": "a calculated one from the Alexandria database"}, "ground_state": {"method": "r²SCAN", "program": "dft", "energy_above_hull_meV_per_atom": 68, "magnetic_order": "none"}, "notes_on_the_results": {"notes": ["The direction of the lowest principal value lies along b.", "The conductivity would be 87% higher without four-phonon scattering, and unchanged in the relaxation-time approximation. The rise without four-phonon scattering is more than those collisions' share suggests, partly since it rests on modes with little other scattering, which are sampled coarsely.", "Our own correction for the longest sound waves, which phono3py's mesh samples poorly, gives 15% of the conductivity.", "Tunnelling isn't calculated again for the mean values without four-phonon scattering, with one isotope of each element and in grains, but is held at 0.13 W/(m K).", "By the fitted force constants, the lowest optical mode at Γ is 84 cm⁻¹, with 76% of its kinetic energy on Cu and 19% on S (14% on S2); and the lowest mode of the waves that double the cell, at q = (0, 0, 1/2), is 46 cm⁻¹, moving the atoms mostly along a, with 66% of its kinetic energy on Cu and 31% on S (24% on S2).", "A separate calculation of its harmonic spectrum, by frozen waves, found no imaginary mode at its own wavevectors.", "The remaining notes are on the crystal's structure and ground state.", "The crystal lies 68 meV per atom above another structure of this formula, one from the Materials Project in space group I-42d."]}, "run_times": {"this_property": ["Drawing of randomly displaced supercells: 2 s on 4 vCPUs (AMD EPYC).", "r²SCAN single point, 120 runs: from 13 s (32 atoms, 2×2×2 k-mesh) to 32 s (24 atoms, 18 k-points) on 4 vCPUs (AMD EPYC), summing to 38 min.", "r²SCAN single point, 62 runs: from 8 s (32 atoms, 18 k-points) to 26 s (40 atoms, 3×3×3 k-mesh) on 16 vCPUs, summing to 12 min.", "r²SCAN DFPT permittivity and Born charges with their ground state (8 atoms, 180 k-points, further k-points of its own for the field's response): 24 s on 16 vCPUs (AMD EPYC).", "phono3py and FourPhonon, phonon Boltzmann transport with three-phonon scattering and randomly sampled four-phonon processes, after a fit of force constants to given forces (8 atoms, 1,485 three-phonon q-points): 5.5 min on 16 vCPUs (AMD EPYC).", "Together these used 7.4 vCPU-hours."]}}